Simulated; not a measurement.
{"formula": "CaTe2O5", "space_group": "P2_1/c", "property": "point defect", "of": {"defect": "Te vacancy", "site": ["Te", "4e", 0.2612, 0.6809, 0.2215]}, "method": {"name": "HSE06 supercell at one k-point, with the atoms held where r²SCAN left them after a search in PBEsol, and corrected for its size", "program": "VASP 6.6.1, with our DFT code for the band gap and the permittivities, and pydefect 0.10.1 for the correction", "known_error": "This sort of defect wasn't checked systematically, but donors' levels deeper than 0.1 eV were 0.3 eV from measured ones on average, and anion vacancies' 0.5 eV; it binds localised holes less deeply than our study in r²SCAN, by up to 2 eV in the widest gaps."}, "notes": ["Each charge's spin was chosen at a k-point that splits degenerate levels, and in PBEsol unless another came close there, so a higher one may be the true one. Only the nearest neighbours are listed, so longer bonds may be left out.", "The remaining notes are on the crystal's structure and ground state.", "The gap in r²SCAN is typically 20 to 30% too narrow, by our tests."], "caution": "Some of these results are doubtful; see the notes after them.", "values": {"host_band_gap_eV": 4.72, "stable_charges": null, "transition_levels": [{"charges": "+3/+1", "above_valence_band_eV": null, "below_conduction_band_eV": null}, {"charges": "+1/0", "above_valence_band_eV": 1.18, "below_conduction_band_eV": 3.53}, {"charges": "0/-1", "above_valence_band_eV": 2.31, "below_conduction_band_eV": 2.41}, {"charges": "-1/-4", "above_valence_band_eV": null, "below_conduction_band_eV": null}]}, "structure": {"cell": {"a": 9.469, "b": 5.735, "c": 11.093, "beta": 114.76}, "sites": [["Ca", "4e", 0.0221, 0.2012, 0.1396], ["Te", "4e", 0.2612, 0.6809, 0.2215], ["Te", "4e", 0.3492, 0.143, 0.4901], ["O", "4e", 0.1171, 0.6428, 0.5866], ["O", "4e", 0.1391, 0.511, 0.2855], ["O", "4e", 0.2043, 0.522, 0.8453], ["O", "4e", 0.2253, 0.0883, 0.5977], ["O", "4e", 0.4779, 0.6066, 0.0909]], "relaxed_in": "r²SCAN", "starting_structure": "a measured one from the Crystallography Open Database"}, "ground_state": {"method": "r²SCAN", "program": "our DFT code", "energy_above_hull_meV_per_atom": 0, "magnetic_order": "none"}, "notes_on_the_results": {"notes": ["Charges from +4 to −4 were calculated, in a supercell of 64 atoms whose images lie 11.1 Å apart. There, at one mean-value k-point, away from Γ, VASP relaxed 52 defect structures with PBEsol, and then, with r²SCAN, the best at each charge that the defect held. A relaxation stops, often at its first step in the second functional, once it is predicted to gain under 4 meV more in the first or 8 meV in the second, and that gain is counted. One that runs out of steps may have up to 50 meV left. The size correction (after Kumagai and Oba) uses a static permittivity of 8.5 to 19.4 by axis. Of two sites it is on the one that is lowest at a charge of −4, by 0.40 eV in PBEsol. Its other charges were started only there, and on another site its levels may differ.", "VASP then ran HSE06 on eight of the defect's structures and on the perfect cell, with the atoms held. Those are the states that were stable in r²SCAN or might become so, and the hybrid hasn't tested any other charge. The valence-band top is the perfect cell's highest level, moved by r²SCAN's step from its k-point to the true top, and the gap of 4.7 eV is HSE06's by our DFT code. These values leave out spin–orbit coupling, which hardly changes the ground state's gap.", "The study in r²SCAN has these doubts. The closed shell at a charge of −2 came out unstable beside a stable open one, from whose structure it wasn't started. So a lower form or spin of it may have been missed, and its energy and levels aren't settled. That charge may be the lowest in mid-gap, so the energy there isn't settled. There is only a bound on the energy at a charge of +2, so the levels on either side aren't settled. By this method a hole also traps itself in the perfect crystal, by 0.78 eV, so no more than the rest of its depth binds it to the defect. The hybrid ran only on its structures, so a level beside a charge of −2 isn't settled here either.", "As the Fermi level rises through the gap, the defect's charge seems to go from +3 to +1, then 0, then −1, then −4. (+3/+1) isn't settled: at a charge of +2, a further electron may well be held like the one before it, but this method can't show by how much. Whatever that state's energy, the charges +3 and +1 cross 0.77 eV above the valence-band top and 3.95 eV below the conduction-band bottom. The charge of +1 may not be stable at all, since the state at a charge of +2 may lie lower. (+1/0) lies 1.18 eV above the valence-band top and 3.53 eV below the conduction-band bottom. (0/−1) lies 2.31 eV above the valence-band top and 2.41 eV below the conduction-band bottom. (−1/−4) isn't settled, and came out 2.56 eV above the valence-band top and 2.16 eV below the conduction-band bottom. It takes more than one electron at once (negative U), and there the charge −2 lies 0.20 eV higher and −3 lies 0.19 eV higher.", "Counting from the valence-band top, the study from r²SCAN's energies, in the same gap, has (+3/+1) unsettled at 0.72 eV; (+1/0) at 1.13 eV; (0/−1) at 2.20 eV; (−1/−3) at 2.33 eV; (−3/−4) at 2.60 eV. That study's energy at a charge of −3 isn't plain r²SCAN's, whose self-interaction tends to spread a carrier. The trapped hole's energy is taken from its orbital, as calculated in the same structure without that carrier. Not all of that study's levels are settled.", "At a charge of −4, one O atom nearby moves 1.6 Å, and then has 1 Te at 1.95 Å and 3 Ca at 2.39 to 2.71 Å, while one other O atom moves 0.9 Å away from the site. At a charge of −1, with one unpaired electron and 97% of the atoms' spin on two O, one O atom nearby moves 2.8 Å, into the empty site, and then has 1 O at 1.34 Å. At a charge of 0, with two unpaired electrons and 96% of the atoms' spin on two O, one O atom nearby moves 2.2 Å, into the empty site, and then has 1 O at 1.23 Å. At a charge of +1, with one unpaired electron and 97% of the atoms' spin on two O, one O atom nearby moves 1.3 Å, and then has 1 Te at 1.83 Å and 1 Ca at 2.57 Å, while 2 other O atoms move 0.7 to 0.8 Å, and two O have formed a bond of 1.33 Å. At a charge of +3, with one unpaired electron and 84% of the atoms' spin on two O, one O atom nearby moves 1.9 Å, into the empty site, and then has 2 O at 1.33 to 1.42 Å, while one other O atom moves 1.1 Å.", "At a charge of +3, HSE06 leaves a force of 1.6 eV/Å, net of any in the perfect cell, on an atom, so that state might gain up to some tenths of an eV by relaxing. With self-interaction taken out, the study in r²SCAN traps a hole 2.60 eV from the valence-band top, at a charge of −3. Methods can differ by half an eV or more on such a carrier, even on one structure.", "At a charge of +4 at least one starting structure didn't settle, or rearranged the whole cell, and is left out. At a charge of −2 or above, the vacancy's holes can bond the anions around it in many ways. So further starting structures brought those anions together, or moved one towards the empty site. The most promising new structures, if any, were also relaxed in r²SCAN, and count where it finds them clearly lower. A still lower one isn't ruled out.", "HSE06 often makes so wide a gap too narrow, by a few tenths of an eV or, in the widest, by over 2 eV, so levels may lie further from one edge or both than is given, and one just inside the true gap may be missed."]}, "run_times": {"this_property": ["Our DFT code, r²SCAN single point (32 atoms, 16 k-points): 23 s on 4 vCPUs (Intel Xeon 6975P-C).", "Our DFT code, HSE06 single point with band energies (32 atoms, 12 k-points, bands at 1 k-point): 3.1 min on 16 vCPUs (AMD EPYC).", "Our DFT code, r²SCAN single point with band energies (32 atoms, 45 k-points, bands at 4 k-points): 37 s on 16 vCPUs (Intel Xeon).", "Our DFT code, r²SCAN DFPT Γ-point phonons, permittivity and Born charges with their ground state (32 atoms, 16 k-points, further k-points of its own for the field's response): 2.4 min on 16 vCPUs (Intel Xeon).", "pydefect, finite-size charge corrections, 63 runs: 1 to 4 s each on 4 vCPUs, summing to 2.4 min.", "Its runs, timed or not, include those on the perfect crystal, and the semilocal search for the defect's structures."]}}